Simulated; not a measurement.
{"formula": "Gd2TeO6", "space_group": "P2_12_12_1", "property": "band gap and magnetic moments under pressure", "method": {"name": "r²SCAN, from cells of slightly less and more volume with the shape and atoms relaxed, at 0 K", "program": "dft", "known_error": "In our tests of r²SCAN on nine mostly stiff crystals without moments, the gap's dE/d ln V was on average 1.0 eV from the measured one and its dE/dP 7 meV per GPa, though a soft crystal's error per GPa can be many times that, and those tests say nothing of a magnet's slopes."}, "notes": ["The slopes leave out spin–orbit coupling, which can change them.", "The remaining notes are on the crystal's structure and ground state.", "The gap in r²SCAN is typically 20 to 30% too narrow, by our tests.", "r²SCAN can choose the wrong magnetic order, or give one to a crystal that really has none."], "caution": "The crystal's structure or ground state is in some doubt; see the notes after the results.", "values": {"gap_slope_with_pressure_meV_per_GPa": 36.4, "gap_slope_with_log_volume_eV": -4.98, "least_direct_gap_slope_with_log_volume_eV": -5.34, "log_moment_slope_with_log_volume": 0.01, "hydrostatic_bulk_modulus_GPa": 137}, "structure": {"cell": {"a": 5.333, "b": 9.181, "c": 10.048}, "sites": [["Gd", "4a", 0.0225, 0.104, 0.0388], ["Gd", "4a", 0.0363, 0.2172, 0.6358], ["Te", "4a", 0.0401, 0.4952, 0.1467], ["O", "4a", 0.0798, 0.8474, 0.4726], ["O", "4a", 0.1663, 0.9474, 0.2056], ["O", "4a", 0.1845, 0.639, 0.2601], ["O", "4a", 0.1863, 0.6392, 0.6783], ["O", "4a", 0.2273, 0.113, 0.431], ["O", "4a", 0.2448, 0.5852, 0.0071]], "relaxed_in": "r²SCAN", "starting_structure": "a measured one from the Crystallography Open Database"}, "ground_state": {"method": "r²SCAN", "program": "dft", "energy_above_hull_meV_per_atom": 0, "band_gap_eV": 3.91, "band_gap_with_spin_orbit_eV": 3.91, "magnetic_order": "antiferromagnetic", "kind_of_order_is_decided_in_this_method": false}, "notes_on_the_results": {"notes": ["With 2% less and more volume (steps of 0.02 in ln V), and the shape and atoms relaxed, in the same magnetic order, the pressure changes by +2.85 and −2.62 GPa, which is a bulk modulus of 137 GPa. Each 1% of volume changes a by 0.26%, b by 0.36% and c by 0.38%.", "The r²SCAN gap changes by +99 meV when squeezed and by −100 meV when stretched, so dE/d ln V is −4.98 eV and dE/dP is 36.4 meV per GPa.", "The least direct gap changes by +107 meV when squeezed and by −107 meV when stretched, so its dE/d ln V is −5.34 eV and its dE/dP is 39.1 meV per GPa.", "The integral of the spin density's size, which is 1.57 μB per atom, changes by −0.03% when squeezed and by +0.03% when stretched, so d ln m/d ln V is 0.01.", "The remaining notes are on the crystal's structure and ground state.", "The magnetic order is undecided, since the lowest states are too close to rank with confidence."]}, "run_times": {"this_property": ["r²SCAN relaxation in a fixed cell, 6 runs (36 atoms, 90 k-points, spin-polarised): from 2.3 min (3 steps) to 3.5 min (5 steps) on 16 vCPUs (AMD EPYC), summing to 18 min.", "r²SCAN single point with band energies, 3 runs (36 atoms, 90 k-points, bands at 70 k-points, spin-polarised): 2.0 to 2.8 min each on 16 vCPUs (AMD EPYC), summing to 7.4 min.", "Together these used 6.7 vCPU-hours."]}}